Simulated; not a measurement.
{"formula": "Y2Ru3Ga4", "space_group": "Fmmm", "property": "relaxed structure and formation energy", "method": {"name": "r²SCAN", "program": "dft", "known_error": "On alloys and other crystals with few anions or none in our tests, it missed measured formation enthalpies by 0.05 eV per atom and volumes by 1.5% on average. Its competing phases and elements may have used any of our builds. Put on one zero, their energies agreed within 0.13 meV per atom in nine of ten, but about one magnetic run in fifty ended in another state."}, "notes": ["A learned potential took the relaxation's first steps, and DFT finished it. No distortion of lower symmetry was looked for, except any that an order of spins or orbitals brings, so the crystal may be unstable against one.", "The hull is built from a list of measured and predicted phases of these elements, in the same method. Most of those were relaxed by a learned potential and then loosely by DFT, which in a few left the potential's cell as it was.", "In our tests the cohesive energies of 22 transition metals missed by 0.4 eV per atom on average, and a compound carries its elements' errors in proportion.", "The states at the Fermi level are averaged over about 0.1 eV.", "A label such as Ru1 counts that element's sites, in the structure's order.", "The formation energy is relative to hcp Y (ferromagnetic in r²SCAN, unlike the real metal; the moments lower that metal by about 40 meV per Y atom), hcp Ru and α-Ga.", "Our list of phases has no other structure of this formula, so none was compared.", "The calculation leaves out spin–orbit coupling, which is strong on Ru, and can change or remove the moments, and with them the order and any gap.", "r²SCAN can give a metal moments that are too large, or that the real one lacks, and can choose the wrong order."], "caution": "Some of these results are doubtful; see the notes after them.", "values": {"formation_energy_eV_per_atom": -0.464, "energy_above_hull_meV_per_atom": 114, "cohesive_energy_eV_per_atom": 4.74, "band_gap_eV": 0.0, "states_at_fermi_level_per_eV_per_atom": 0.56, "unenhanced_sommerfeld_coefficient_mJ_per_K2_per_mol_of_atoms": 1.32, "density_g_per_cm3": 7.81, "volume_Å3_per_atom": 17.96, "magnetic_order": "antiferromagnetic", "kind_of_order_is_decided_in_this_method": false, "net_moment_μB_per_formula_unit": 0.0, "dimensions_of_bonding": 3, "is_polar": false, "nearest_neighbours_Å": {"Ru–Ga": 2.59, "Y–Ga": 3.11}, "neighbours": {"Y": "8 Ga (2 at 3.11, 2 at 3.14 and 4 at 3.16 Å), 6 Ru (2 at 3.13 and 4 at 3.16 Å) and 1 Y at 3.27 Å", "Ru1": "4 Ga at 2.65 Å, 4 Ru at 2.70 Å and 4 Y at 3.13 Å [icosahedron]", "Ru2": "4 Ga at 2.59 Å, 4 Ru (2 at 2.68 and 2 at 2.70 Å) and 4 Y at 3.16 Å [icosahedron]", "Ga": "3 Ru (2 at 2.59 and 1 at 2.65 Å), 4 Ga (1 at 2.66, 2 at 3.04 and 1 at 3.25 Å) and 4 Y (1 at 3.11, 1 at 3.14 and 2 at 3.16 Å)"}, "lowest_mixture_of_other_formulas": [{"formula": "Y2Ru5Ga9", "space_group": "I4/mmm", "share_of_atoms": 0.508, "formation_energy_eV_per_atom": -0.569, "structure_is_by_analogy": true}, {"formula": "YRuGa", "space_group": "Pnma", "share_of_atoms": 0.476, "formation_energy_eV_per_atom": -0.606, "structure_is_from": "OQMD"}, {"formula": "Ru", "share_of_atoms": 0.016}], "energy_above_that_mixture_meV_per_atom": 114}, "structure": {"cell": {"a": 5.351, "b": 9.403, "c": 12.848}, "sites": [["Y", "8i", 0, 0, 0.3729], ["Ru", "4a", 0, 0, 0], ["Ru", "8e", 0.25, 0.25, 0], ["Ga", "16m", 0, 0.1728, 0.1633]], "relaxed_in": "r²SCAN", "before_relaxation": {"source": "a calculated one from the Alexandria database", "space_group": "Fmmm", "cell": {"a": 5.372, "b": 9.525, "c": 12.837}, "sites": [["Y", "8i", 0, 0, 0.3729], ["Ru", "4a", 0, 0, 0], ["Ru", "8e", 0.25, 0.25, 0], ["Ga", "16m", 0, 0.1693, 0.1633]]}}, "notes_on_the_results": {"notes": ["The magnetic order is undecided, since the lowest states are too close to rank with confidence."]}, "run_times": {"relaxation_and_ground_state": ["The learned potential PET-MAD, first guess at the structure, which DFT may not use (9 atoms): 10 s on 4 vCPUs (AMD EPYC).", "r²SCAN single point, 5 runs (9 atoms): from 14 s (324 k-points, light settings) to 30 s (324 k-points, spin-polarised, light settings) on 4 vCPUs (Intel Xeon), summing to 1.9 min.", "r²SCAN single point, 12 runs (spin-polarised): from 14 s (18 atoms, 162 k-points, light settings) to 55 s (18 atoms, 180 k-points, light settings) on 16 vCPUs, summing to 5.5 min.", "r²SCAN relaxation, 3 runs (spin-polarised): from 20 s (18 atoms, 147 k-points, 5 steps) to 79 s (18 atoms, 320 k-points, 4 steps) on 16 vCPUs (Intel Xeon), summing to 2.2 min.", "r²SCAN relaxation (18 atoms, 120 k-points, spin-polarised, 6 steps): 2.6 min on 16 vCPUs (Intel Xeon).", "r²SCAN single point with band energies (18 atoms, 320 k-points, bands at 149 k-points, spin-polarised): 71 s on 16 vCPUs (Intel Xeon).", "Together these used 3.2 vCPU-hours."]}}